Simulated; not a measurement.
{"formula": "VCrIr2", "space_group": "P4/mmm", "property": "electric field gradients and quadrupole couplings", "method": {"name": "r²SCAN", "program": "dft", "known_error": "These runs use the DFT code's usual PAW data, as the ground state did."}, "notes": ["The gradients are for atoms at rest. Vzz is the tensor's principal value of largest size. A coupling is the size of eQVzz/h, for the isotope's tabulated quadrupole moment Q (Stone, IAEA, INDC(NDS)-0833, 2021).", "Spin–orbit coupling is left out, which can move the gradients at and beside Ir. In our tests it moved some heavy elements' by next to nothing, and Bi's in Bi₂Se₃ by over half.", "The gradients are those of the magnetic state, whose order, uneven filling of the orbitals or slight distortion can give a site a gradient or an asymmetry that the structure's symmetry forbids. Where it makes a site's atoms differ, the largest is given. An NQR line leaves out the hyperfine field of that order, which would split it.", "The remaining notes are on the crystal's structure and ground state.", "r²SCAN puts the magnetic metals Cr, Fe and Co too low in energy beside many of their compounds, so one that has been made can seem unstable, most of all where that element is among its competing phases.", "r²SCAN can give a metal moments that are too large, or that the real one lacks, and can choose the wrong order."], "caution": "Some of these results are doubtful; see the notes after them.", "structure": {"cell": {"a": 3.884, "c": 3.609}, "sites": [["V", "1a", 0, 0, 0], ["Cr", "1c", 0.5, 0.5, 0], ["Ir", "2e", 0, 0.5, 0.5]], "relaxed_in": "r²SCAN", "starting_structure": "a calculated one from the Alexandria database"}, "values": {"sites": {"V": {"Vzz_1e21_V_per_m2": -1.04, "asymmetry": 0.0, "isotope": "51V", "quadrupole_coupling_size_MHz": 1.31, "highest_NQR_line_MHz": 0.28}, "Cr": {"Vzz_1e21_V_per_m2": -1.41, "asymmetry": 0.0, "isotope": "53Cr", "quadrupole_coupling_size_MHz": 5.12, "highest_NQR_line_MHz": 2.56}, "Ir": {"Vzz_1e21_V_per_m2": 11.3, "asymmetry": 0.12, "Vzz_axis": "along c", "isotope": "191Ir", "quadrupole_coupling_size_MHz": 223, "highest_NQR_line_MHz": 112}}}, "ground_state": {"method": "r²SCAN", "program": "dft", "energy_above_hull_meV_per_atom": 18, "magnetic_order": "antiferromagnetic"}, "notes_on_the_results": {"notes": ["By Löwdin's projections in the DFT code, Ir's d orbitals hold 7.95 electrons, and dxy + dx²−y² − (dxz + dyz)/2 − dz² is −0.04, with z along the axis of Vzz. These counts move charge from anions to cations, so they compare only between sites with like neighbours, and to about 0.03 electron. A positive imbalance makes Vzz more positive, but uneven p orbitals, which aren't counted, often outweigh it.", "The gradient at Ir is less sure than the known error says.", "At V and Cr, a coarser mesh of k-points may change the gradient by up to a quarter, or by 0.04 × 10²¹ V/m² where it is small."]}, "run_times": {"this_property": ["r²SCAN single point with electric field gradients (8 atoms, 16×16×16 k-mesh, spin-polarised): 49 s on 16 vCPUs (Intel Xeon).", "r²SCAN single point with electric field gradients on a coarser k-mesh as a check (8 atoms, 12×12×12 k-mesh, spin-polarised): 62 s on 4 vCPUs (Intel Xeon).", "r²SCAN single point (8 atoms, 10×10×10 k-mesh, spin-polarised): 42 s on 4 vCPUs (AMD EPYC).", "Together these used 20 vCPU-minutes."]}}